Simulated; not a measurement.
{"formula": "V2Co", "space_group": "P4_2/mnm", "property": "Bader charges", "method": {"name": "r²SCAN, with Bader's analysis of the density", "program": "our DFT code", "known_error": "In our tests on over 100 crystals, our DFT code's and VASP's mean charges of an element differed by 0.01 e in the median, and by about 0.3 e at most, in perchlorates, where our DFT code's match a calculation with all the electrons."}, "notes": ["Sites are numbered by element in the order of the structure's list, and are given only where an element's atoms differ by 0.05 e or more.", "A Bader charge is not an oxidation state: in a salt it's usually smaller, and in an alloy it also counts how the atoms share the space.", "Our own script averages the atoms' charges, and gives any maximum of the density on a bond between two like atoms of a non-metal or metalloid to those atoms.", "Electrons between the atoms, as in an electride, count as an atom's unless the density has a maximum there.", "The remaining notes are on the crystal's structure and ground state.", "r²SCAN puts the magnetic metals Cr, Fe and Co too low in energy beside many of their compounds, so one that has been made can seem unstable, most of all where that element is among its competing phases."], "caution": "The crystal's structure or ground state is in some doubt; see the notes after the results.", "structure": {"cell": {"a": 8.887, "c": 4.58}, "sites": [["V", "4f", 0.393, 0.393, 0], ["V", "8i", 0.1262, 0.4641, 0], ["V", "8j", 0.1796, 0.1796, 0.2522], ["Co", "2a", 0, 0, 0], ["Co", "8i", 0.0685, 0.7429, 0]], "relaxed_in": "r²SCAN", "starting_structure": "a calculated one from the Open Quantum Materials Database"}, "values": {"mean_charges_e": {"V": 0.58, "Co": -1.17}, "charges_of_unlike_sites_e": {"V1": 0.62, "V2": 0.6, "V3": 0.55, "Co1": -0.89, "Co2": -1.24}, "mean_basin_volumes_Å3": {"V": 11.0, "Co": 14.2}}, "ground_state": {"method": "r²SCAN", "program": "our DFT code", "energy_above_hull_meV_per_atom": 27, "magnetic_order": "antiferromagnetic"}, "notes_on_the_results": {"notes": ["The remaining notes are on the crystal's structure and ground state.", "DFT often gives a metal weak moments that the real one lacks, so this one's may not be real."]}, "run_times": {"this_property": ["Our DFT code, r²SCAN single point with Bader charges (30 atoms, 252 k-points, spin-polarised): 9.3 min on 16 vCPUs (Intel Xeon)."]}}